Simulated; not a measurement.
{"formula": "RhAuSb4", "space_group": "P2_1/c", "property": "optical response and colour of a metal", "method": {"name": "r²SCAN", "program": "dft", "known_error": "In our tests on 21 metals, its reflectance near 633 nm missed the measured one by 4 percentage points in the median, but by 19 to 28 in copper, TiN and AuAl₂, and in an earlier test by 38 in VN."}, "notes": ["The spectrum is that of independent particles, without local fields or spin–orbit coupling. The free electrons' damping isn't calculated, but taken as 0.1 eV. The transitions between bands are smeared by 0.1 eV, and their lifetimes, which would smooth peaks and dips, are left out.", "A reflectance is a flat surface's at normal incidence, and the colour is that of its mirror reflection in daylight. They and ε are means over polarisations. The film is free-standing and has that mean ε, and the sunlight is AM1.5G. The sphere is far smaller than the wavelength, and a value for a range is a mean over photon energy.", "The lowest plasmon is taken as the first energy at which ε₁ rises through zero with an ε₂ under 2, or under 5 if that zero is sharp. The strongest peak of energy loss can lie far higher. Over 8 eV ε₁ often grazes zero, so the plasmon can be many eV wide, and another zero could have counted. Its energy hasn't been tested against measurement."], "values": {"unscreened_plasma_energy_of_free_electrons_eV": 2.28, "least_unscreened_plasma_energy_over_polarisations_eV": 2.1, "polarisation_of_plasmon_and_onset": "in the direction in which the crystal conducts best", "lowest_plasmon_eV": 16.42, "interband_onset_eV": null, "reflectance_percent": {"450 nm": 58, "550 nm": 61, "633 nm": 62, "650 nm": 62}, "permittivity_at_633_nm": {"ε1": 5.1, "ε2": 39}, "interband_ε2": {"0.5 eV": 28, "0.75 eV": 26, "1 eV": 24, "1.25 eV": 35, "1.5 eV": 38, "2 eV": 38, "3 eV": 21, "5 eV": 7.4}, "colour_CIELAB": {"L*": 82, "a*": 0, "b*": 2, "C*": 2}, "sunlight_absorbed_by_an_opaque_piece_percent": 41, "daylight_through_a_10_nm_film_percent": 13, "width_of_hyperbolic_range_eV": 0.0, "absorption_of_a_small_sphere_in_water_um2_per_um3": {"400 to 700 nm": 9.8, "700 to 1350 nm": 2.5}, "mean_interband_ε2_from_800_to_2500_nm": 30}, "structure": {"cell": {"a": 6.557, "b": 6.548, "c": 6.551, "beta": 90.19}, "sites": [["Rh", "2a", 0, 0, 0], ["Au", "2d", 0.5, 0, 0.5], ["Sb", "4e", 0.1111, 0.131, 0.632], ["Sb", "4e", 0.3633, 0.6188, 0.6167]], "relaxed_in": "r²SCAN", "starting_structure": "a calculated one from the Alexandria database"}, "ground_state": {"method": "r²SCAN", "program": "dft", "energy_above_hull_meV_per_atom": 27, "magnetic_order": "none"}, "notes_on_the_results": {"notes": ["The free electrons' plasma energy is 2.28 eV (2.4 along b, 2.3 at 21° from c and 2.1 at 21° from a). The plasmon is given for light polarised in the direction in which the crystal conducts best. That polarisation's ε₁ first rises through zero at 0.31 eV, but with an ε₂ of 39 that is too damped to count as a plasmon. The lowest zero that is sharp, or has little loss, is the plasmon at 16.42 eV.", "Up to 8 eV, the mean ε₂ of the transitions between bands has local peaks of 31 at 0.6 eV and 40 at 1.8 eV. For light polarised in the direction in which the crystal conducts best, the ε₂ of the transitions between bands is already over 1 at 0.3 eV, the lowest energy that is looked at, so no onset is given. A clear window, in which it stays under 1 just above the plasmon, is looked for only where the plasmon lies under 5 eV.", "At 633 nm, depending on the polarisation, the reflectance runs from 60 to 64%, a contrast of 4 points.", "The absorption of a small sphere of it in water has no strong, clear peak between 0.5 and 5 eV, but rises to 69 μm² per μm³ by 5 eV. The sphere's plasmon needs ε₁ near −3.5 and a small ε₂.", "From 2.04 eV to 2.52 eV, ε₁ is negative for one polarisation and positive for another. But to count as hyperbolic it has to be larger in size than ε₂ in both, and no such range is 0.05 eV wide. Within that stretch it comes nearest at 2.11 eV, where ε is −3.6 + 39i at 13° from a and 2.7 + 31i along b."]}, "run_times": {"this_property": ["r²SCAN single point with independent-particle optics (12 atoms, 240 k-points, 120-point k-mesh for the optics, 187 bands, k·p interpolation between the k-points): 66 s on 16 vCPUs (AMD EPYC)."]}}